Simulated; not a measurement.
{"formula": "CsNiUSe3", "space_group": "Cmcm", "property": "magnetic ground state among collinear orders", "method": {"name": "r²SCAN+rVV10", "program": "dft", "known_error": "On compounds of Ce, Yb and the actinides in our tests, it told rightly whether a magnet has a net moment or is an antiferromagnet in 29 of 41, and gave moments to 30 of 43 that have no magnetic order. Its competing phases and elements may have used any of our builds. Put on one zero, their energies agreed within 0.13 meV per atom in nine of ten, but about one magnetic run in fifty ended in another state."}, "notes": ["The moments are spins alone, and a site's is that within a sphere whose radius is about 0.4 of its atom's shortest bond.", "A label such as Se1 counts that element's sites, in the structure's order.", "The values with spin–orbit coupling rest on a further run, with no atom moved and the spins started along c. All the others leave it out. A small change in an actinide's spin doesn't show that the coupling matters little.", "The polarisation is averaged over about 0.1 eV.", "A partly filled 5f shell has several states in r²SCAN, and a calculation can end in one that is up to 0.1 eV per atom above the lowest, with another gap and another ranking of the magnetic orders.", "The moments on uranium are the spins alone, without the orbital moment, which opposes the spin and is usually as large or larger. The real moments on uranium, and their order, may be quite different, or they may vanish.", "Without a U, r²SCAN+rVV10 can turn an insulating sulfide or selenide with moments into a metal, as r²SCAN did GaV₄S₈ in our tests, though most such metals had no gap in HSE06 either.", "r²SCAN+rVV10 can give a metal moments that are too large, or that the real one lacks, and can choose the wrong order."], "caution": "Some of these results are doubtful; see the notes after them.", "structure": {"cell": {"a": 4.025, "b": 15.772, "c": 10.656}, "sites": [["Cs", "4c", 0, 0.2609, 0.25], ["Ni", "4c", 0, 0.5336, 0.25], ["U", "4a", 0, 0, 0], ["Se", "4c", 0, 0.9484, 0.25], ["Se", "8f", 0, 0.3812, 0.5632]], "relaxed_in": "r²SCAN+rVV10", "starting_structure": "a guess, made by putting other elements into another crystal's structure, and relaxing or resizing it with learned potentials"}, "values": {"magnetic_order": "ferrimagnetic", "kind_of_order_is_decided_in_this_method": false, "net_moment_μB_per_formula_unit": 1.0, "magnetisation_T": 0.069, "site_moments_μB": {"Ni": -0.84, "U": 1.95, "Se1": -0.11, "Se2": -0.08}, "spin_polarisation_at_fermi_level_percent": 100, "whole_band_gap_of_the_insulating_spin_eV": 1.51, "with_spin_orbit": {"sizes_of_spin_moments_μB": {"Ni": 0.79, "U": 1.79}, "net_spin_moment_μB_per_formula_unit": 0.91}, "without_it_on_the_same_k_points": {"sizes_of_spin_moments_μB": {"Ni": 0.84, "U": 1.95}, "net_spin_moment_μB_per_formula_unit": 1.0}, "list_of_orders": [{"order": "spins opposed in all of the Ni–U pairs at 3.38 Å, none of the U–U pairs at 5.33 Å, none of the Ni–Ni pairs at 5.43 Å and none of the Ni–U pairs at 7.82 Å", "energy_meV_per_magnetic_atom": -0.2}, {"order": "the ground state's order (spins opposed in all of the Ni–U pairs at 3.38 Å, none of the U–U pairs at 5.33 Å, none of the Ni–Ni pairs at 5.43 Å and all of the Ni–U pairs at 7.82 Å)", "energy_meV_per_magnetic_atom": 0}, {"order": "spins opposed in half of the Ni–U pairs at 3.38 Å, all of the U–U pairs at 5.33 Å, none of the Ni–Ni pairs at 5.43 Å and half of the Ni–U pairs at 7.82 Å", "energy_meV_per_magnetic_atom": 31}]}, "ground_state": {"method": "r²SCAN+rVV10", "program": "dft", "energy_above_hull_meV_per_atom": 0}, "notes_on_the_results": {"notes": ["By their coarse meshes of k-points, the list's energies can be several meV off.", "The magnetic order is undecided, since the lowest states are too close to rank with confidence. One of them has opposed spins and no net moment, and the values are for another. Spins are opposed in all of the Ni–U pairs at 3.38 Å and in none of the Ni–Ni pairs at 4.03 Å. The pairs that Se bridges at over 140° are U–Se–U at 5.33 Å (146°), all parallel.", "No state is clearly lower than this one, of those found from 13 collinear starts. The list's distances and energies, per Ni or U atom, are from rougher runs with fewer k-points, on the structure relaxed from parallel spins. With the two compared states relaxed and with the full k-points, the lowest of them lies 0.2 meV per Ni or U atom below this state, which is too little to count. Some spins of a parallel start turned over by themselves, so there is no relaxed parallel state to compare with. The list leaves out further states, from +46 up.", "It is a half-metal, with its gap in the minority spin. r²SCAN puts the filled 5f levels of uranium too high and the empty ones too low, which can close a gap, and then makes its magnetic order and spin polarisation unreliable."]}}